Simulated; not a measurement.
{"formula": "LaRuGe3", "space_group": "I4mm", "property": "surface energy and work function", "of": {"face": "(1 0 0)", "termination": "LaRuGe3, with LaRuGe3 at 2.22 Å beneath it as cut"}, "method": {"name": "r²SCAN on a slab", "program": "dft", "known_error": "In our r²SCAN tests, work functions were 0.2 eV too low on average and up to 0.7 (37 faces of 16 crystals), and five elements' mean surface energies within 21% of measurement; compounds' are untested."}, "notes": ["The surface stress is rough: in our test on one face of a metal, it went from 0.8 to 1.9 N/m with the mesh and the thickness.", "The cut breaks 17.8 La–Ge (3.22 to 3.45 Å), 8.9 La–Ru (3.53 Å), 4.4 Ge–Ge (2.78 Å) and 4.4 Ru–Ge (2.44 Å) bonds per nm², for the two new faces together.", "The slab is bare and stoichiometric. A learned potential (PET-OMat) chose its cut and starting positions, from which r²SCAN relaxed it. A reconstruction may have been missed, and no other thickness was tried."], "caution": "The crystal's structure or ground state is in some doubt; see the notes after the results.", "structure": {"cell": {"a": 4.432, "c": 10.152}, "sites": [["La", "2a", 0, 0, 0], ["Ru", "2a", 0, 0, 0.3395], ["Ge", "2a", 0, 0, 0.5732], ["Ge", "4b", 0, 0.5, 0.2393]], "relaxed_in": "r²SCAN", "starting_structure": "a calculated one from the Materials Project", "slab": {"atoms": 30, "thickness_A": 13.3, "surface_cell": {"a": 4.43, "b": 10.15, "gamma": 90.0}}}, "values": {"surface_energy_J_per_m2": 1.17, "work_function_eV": 4.02, "tensile_surface_stress_averaged_over_directions_N_per_m": 2.1, "outer_atoms_move_out_from_slab_middle_A": {"La": -0.21, "Ru": -0.08, "Ge": {"least": -0.04, "greatest": 0.09}}}, "ground_state": {"method": "r²SCAN", "program": "dft", "energy_above_hull_meV_per_atom": 0, "magnetic_order": "none"}, "notes_on_the_results": {"notes": ["The remaining notes are on the crystal's structure and ground state.", "Learned potentials relaxed some other structures of this formula and put them higher, and DFT didn't calculate them, so one may still be lower."]}, "run_times": {"this_property": ["The learned potential PET-OMat, first guess at the structure, which DFT may not use (5 atoms): 10 s on 4 vCPUs (AMD EPYC).", "The learned potential PET-OMat, screening and relaxations of candidate slabs, 3 runs (at most 112 atoms): from 41 s (1 face) to 2.0 min (12 faces) on 16 vCPUs, summing to 3.6 min.", "r²SCAN relaxation in a fixed cell, 4 runs (cell with vacuum): from 53 s (30 atoms, 45 k-points, 7 steps) to 3.1 min (40 atoms, 35 k-points, 7 steps) on 16 vCPUs (AMD EPYC), summing to 6.1 min.", "r²SCAN single point, 6 runs: from 40 s (10 atoms, 1,183 k-points) to 3.7 min (40 atoms, 70 k-points, cell with vacuum) on 16 vCPUs (AMD EPYC), summing to 10 min.", "r²SCAN single point, 2 runs (5 atoms): 66 s (2,340 k-points) and 1.7 min (2,704 k-points) on 4 vCPUs (AMD EPYC).", "Together these used 5.5 vCPU-hours.", "These runs were for 4 cuts of its faces together."]}}